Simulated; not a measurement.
{"formula": "K2SnI2Cl2", "space_group": "C2/m", "property": "spin–orbit splittings at the band edges", "method": {"name": "r²SCAN with spin–orbit coupling", "program": "dft", "known_error": "In our tests on 11 semiconductors with no atom heavier than tellurium, r²SCAN's split-off energies were typically 5% under the measured ones (in Carrier and Wei, arXiv:cond-mat/0403409), while its gaps are usually too narrow, and its spin splittings have had only one test against measurement (Sakano et al., arXiv:1205.3005)."}, "notes": ["The bands, and so the gap, were made self-consistent with spin–orbit coupling, with no atom moved.", "The crystal has an inversion, which with time reversal keeps every level twofold, so no band's spins are split.", "Coordinates of k are in the reciprocal axes of the conventional cell.", "The remaining notes are on the crystal's structure and ground state.", "The gap of a halide in r²SCAN+rVV10 is typically 25 to 35% too narrow, by our tests."], "values": {"r²SCAN_gap_without_the_coupling_eV": 2.56, "r²SCAN_gap_with_the_coupling_eV": 2.46, "valence_top_at": "near k = (0.96, 0.12, −0.5)", "conduction_bottom_at": "zone-boundary point k = (0, 0, 0.5)", "valence_spin_splitting_meV": 0, "valence_spin_splitting_coefficient_α_eV_Å": 0, "conduction_spin_splitting_meV": 0, "conduction_spin_splitting_coefficient_α_eV_Å": 0}, "structure": {"cell": {"a": 15.892, "b": 4.513, "c": 8.426, "beta": 120.88}, "sites": [["K", "4i", 0.1596, 0, 0.6033], ["Sn", "2a", 0, 0, 0], ["I", "4i", 0.4623, 0, 0.229], ["Cl", "4i", 0.1951, 0, 0.2734]], "relaxed_in": "r²SCAN+rVV10", "starting_structure": "a calculated one from the Alexandria database"}, "ground_state": {"method": "r²SCAN+rVV10", "program": "dft", "energy_above_hull_meV_per_atom": 45, "magnetic_order": "none"}, "notes_on_the_results": {"notes": ["Without the coupling, neither edge is a threefold level that lies clear of the other bands, so no split-off energy is given."]}, "run_times": {"this_property": ["r²SCAN single point, 2 runs (7 atoms): 8 s (45 k-points) and 13 s (144 k-points) on 4 vCPUs (Intel Xeon).", "r²SCAN single point with band energies, 3 runs (7 atoms, 45 k-points): from 9 s (bands at 15 k-points) to 19 s (bands at 91 k-points) on 4 vCPUs (Intel Xeon), summing to 40 s.", "r²SCAN+SOC single point with band energies (7 atoms, 45 k-points, with a search for the band edges over many further k-points): 9 s on 16 vCPUs (Intel Xeon).", "Together these used 6.5 vCPU-minutes."]}}